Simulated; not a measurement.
{"formula": "Ba2MnGe2O7", "space_group": "P-42_1m", "property": "phonon spectrum", "method": {"name": "harmonic phonons by finite displacements in r²SCAN+U", "program": "The DFT code for the forces and phonopy 4.13 for the interpolation, with our own scripts for the force constants and sums", "known_error": "In our tests of r²SCAN on magnetic insulators, mostly with a U, the highest optical frequency at Γ, without any longitudinal shift, was typically 1% from the measured one and at worst 35% (17 crystals), and the entropy, which lacks the spins' part, up to 22% too low (4)."}, "notes": ["The force constants are from frozen waves at 6 distinct wavevectors, on a superlattice that is at least 11 Å across.", "The LO–TO splitting is from Born charges and ε∞ found by perturbation theory with PBEsol+U, on the crystal as relaxed in PBEsol+U, with a U of 3.9 eV on Mn, so the longitudinal modes and the highest frequency are less sure than the rest.", "The optical frequencies at Γ are without the shift of the longitudinal modes.", "The sums over the modes are given whether or not the crystal survives to each temperature, and leave out anharmonicity, thermal expansion and the spins' part.", "An instability between the calculated wavevectors could be missed, as could a weak one to a uniform strain.", "The Debye temperature is that of a Debye spectrum with the same mean frequency, and can lie far from the usual one, which rests on the sound waves.", "The dispersion's lines are in the reciprocal axes of the conventional cell, and run from Γ up to the wave that doubles the primitive cell. A point with * is interpolated, which is least sure for the lowest branches, and can make a real mode imaginary. At ζ = 0 the longitudinal modes have their shift for that direction.", "The remaining notes are on the crystal's structure and ground state.", "In our tests on oxides of divalent Mn or Ni, the gap in r²SCAN with a U was mostly too narrow, by up to 1.8 eV.", "r²SCAN+U can choose the wrong magnetic order, or give one to a crystal that really has none."], "structure": {"cell": {"a": 8.522, "c": 5.531}, "sites": [["Ba", "4e", 0.1656, 0.6656, 0.4922], ["Mn", "2a", 0, 0, 0], ["Ge", "4e", 0.361, 0.861, 0.0448], ["O", "2c", 0, 0.5, 0.8372], ["O", "4e", 0.3618, 0.8618, 0.7329], ["O", "8f", 0.0784, 0.1891, 0.8062]], "relaxed_in": "r²SCAN+U (U = 1.7 eV on Mn)", "starting_structure": "a calculated one from the Materials Project"}, "values": {"has_imaginary_modes": false, "highest_frequency_cm-1": 851, "optical_frequencies_at_gamma_cm-1": [54, 63, 63, 82, 86, 93, 93, 97, 97, 105, 108, 108, 109, 120, 121, 122, 142, 142, 142, 142, 152, 152, 167, 169, 169, 193, 203, 216, 220, 221, 221, 240, 245, 245, 267, 267, 271, 296, 298, 306, 306, 357, 370, 383, 383, 393, 408, 408, 412, 433, 446, 455, 455, 480, 491, 696, 696, 700, 700, 704, 755, 760, 760, 762, 763, 767, 774, 843, 843], "highest_longitudinal_frequency_at_gamma_cm-1": 851, "frequencies_at_zone_boundary_cm-1": {"X": [45, 45, 48, 48, 72, 72, 79, 79, 82, 82, 92, 92, 107, 107, 116, 116, 119, 119, 136, 136, 137, 137, 158, 158, 165, 165, 178, 178, 191, 191, 207, 207, 216, 216, 245, 245, 256, 256, 260, 260, 308, 308, 330, 330, 376, 376, 390, 390, 393, 393, 417, 417, 445, 445, 452, 452, 486, 486, 697, 697, 702, 702, 754, 754, 757, 757, 764, 764, 772, 772, 847, 847], "M": [53, 53, 62, 62, 65, 65, 69, 69, 84, 84, 93, 93, 107, 107, 111, 111, 119, 119, 144, 144, 146, 146, 149, 149, 161, 161, 171, 171, 192, 192, 212, 212, 212, 212, 240, 240, 250, 250, 279, 279, 308, 308, 318, 318, 385, 385, 388, 388, 398, 398, 406, 406, 450, 450, 452, 452, 486, 486, 698, 698, 702, 702, 753, 753, 757, 757, 766, 766, 772, 772, 845, 845], "Z": [58, 58, 58, 66, 66, 70, 75, 78, 78, 86, 86, 90, 102, 104, 105, 113, 113, 114, 114, 123, 127, 129, 148, 148, 160, 168, 168, 175, 189, 196, 196, 221, 221, 222, 243, 243, 260, 281, 287, 287, 291, 301, 310, 310, 363, 364, 364, 371, 373, 403, 403, 416, 432, 452, 459, 459, 501, 516, 696, 696, 699, 699, 710, 755, 755, 760, 769, 769, 780, 816, 839, 839], "R": [59, 59, 67, 67, 69, 69, 79, 79, 85, 85, 93, 93, 97, 97, 99, 99, 113, 113, 126, 126, 134, 134, 152, 152, 164, 164, 174, 174, 189, 189, 194, 194, 216, 216, 252, 252, 258, 258, 286, 286, 307, 307, 322, 322, 349, 349, 376, 376, 389, 389, 412, 412, 441, 441, 460, 460, 507, 507, 697, 697, 705, 705, 732, 732, 756, 756, 772, 772, 795, 795, 839, 839], "A": [61, 61, 67, 67, 69, 69, 76, 76, 86, 86, 89, 89, 99, 99, 103, 103, 111, 111, 141, 141, 141, 141, 148, 148, 149, 149, 171, 171, 192, 192, 199, 199, 212, 212, 240, 240, 268, 268, 280, 280, 309, 309, 318, 318, 361, 361, 369, 369, 398, 398, 405, 405, 439, 439, 461, 461, 506, 506, 698, 698, 706, 706, 743, 743, 749, 749, 776, 776, 789, 789, 839, 839]}, "dispersion_cm-1": {"(ζ, 0, 0)": {"ζ = 0": [0, 0, 0, 54, 63, 64, 82, 86, 93, 93, 97, 105, 106, 108, 109, 110, 120, 121, 122, 142, 142, 142, 145, 152, 156, 167, 169, 178, 193, 203, 216, 220, 221, 226, 241, 245, 246, 267, 268, 271, 296, 298, 306, 357, 365, 370, 383, 393, 395, 408, 412, 420, 433, 446, 455, 456, 480, 491, 696, 698, 700, 704, 749, 755, 760, 762, 762, 763, 767, 774, 843, 851], "ζ = 1/4*": [24, 26, 45, 56, 60, 68, 79, 80, 88, 91, 97, 99, 102, 107, 112, 114, 120, 124, 125, 137, 141, 146, 150, 152, 160, 165, 173, 176, 198, 205, 206, 208, 214, 228, 244, 244, 250, 257, 265, 267, 302, 305, 315, 345, 371, 377, 381, 392, 395, 402, 415, 419, 437, 448, 453, 455, 482, 490, 696, 698, 700, 703, 751, 756, 757, 759, 764, 764, 769, 774, 844, 850], "ζ = 1/2": [45, 45, 48, 48, 72, 72, 79, 79, 82, 82, 92, 92, 107, 107, 116, 116, 119, 119, 136, 136, 137, 137, 158, 158, 165, 165, 178, 178, 191, 191, 207, 207, 216, 216, 245, 245, 256, 256, 260, 260, 308, 308, 330, 330, 376, 376, 390, 390, 393, 393, 417, 417, 445, 445, 452, 452, 486, 486, 697, 697, 702, 702, 754, 754, 757, 757, 764, 764, 772, 772, 847, 847]}, "(ζ, ζ, 0)": {"ζ = 0": [0, 0, 0, 54, 63, 64, 82, 86, 93, 93, 97, 105, 106, 108, 109, 110, 120, 121, 122, 142, 142, 142, 145, 152, 156, 167, 169, 178, 193, 203, 216, 220, 221, 226, 241, 245, 246, 267, 268, 271, 296, 298, 306, 357, 365, 370, 383, 393, 395, 408, 412, 420, 433, 446, 455, 456, 480, 491, 696, 698, 700, 704, 749, 755, 760, 762, 762, 763, 767, 774, 843, 851], "ζ = 1/4*": [32, 35, 58, 61, 65, 67, 73, 77, 87, 88, 92, 97, 100, 109, 112, 114, 119, 124, 132, 133, 142, 146, 152, 154, 157, 167, 167, 183, 188, 203, 208, 211, 214, 222, 244, 248, 248, 251, 262, 276, 305, 309, 313, 336, 377, 380, 385, 391, 393, 403, 409, 415, 440, 451, 452, 454, 483, 489, 696, 699, 700, 704, 751, 756, 757, 758, 764, 765, 771, 773, 844, 848], "ζ = 1/2": [53, 53, 62, 62, 65, 65, 69, 69, 84, 84, 93, 93, 107, 107, 111, 111, 119, 119, 144, 144, 146, 146, 149, 149, 161, 161, 171, 171, 192, 192, 212, 212, 212, 212, 240, 240, 250, 250, 279, 279, 308, 308, 318, 318, 385, 385, 388, 388, 398, 398, 406, 406, 450, 450, 452, 452, 486, 486, 698, 698, 702, 702, 753, 753, 757, 757, 766, 766, 772, 772, 845, 845]}, "(0, 0, ζ)": {"ζ = 0": [0, 0, 0, 54, 63, 63, 82, 86, 93, 93, 97, 97, 105, 108, 108, 109, 120, 121, 134, 142, 142, 142, 142, 152, 152, 169, 169, 193, 199, 203, 217, 220, 221, 221, 241, 245, 245, 267, 267, 272, 296, 298, 306, 306, 357, 370, 383, 383, 397, 408, 408, 412, 433, 455, 455, 456, 491, 517, 696, 696, 700, 700, 704, 756, 760, 760, 762, 767, 774, 813, 843, 843], "ζ = 1/4*": [37, 37, 56, 65, 65, 71, 76, 82, 88, 88, 94, 94, 106, 106, 106, 106, 114, 114, 119, 131, 131, 136, 148, 148, 159, 170, 170, 184, 189, 199, 208, 221, 221, 222, 244, 244, 258, 272, 277, 277, 293, 300, 309, 309, 359, 370, 374, 374, 386, 405, 405, 414, 432, 454, 457, 457, 497, 516, 696, 696, 699, 699, 707, 755, 761, 762, 765, 765, 777, 814, 841, 841], "ζ = 1/2": [58, 58, 58, 66, 66, 70, 75, 78, 78, 86, 86, 90, 102, 104, 105, 113, 113, 114, 114, 123, 127, 129, 148, 148, 160, 168, 168, 175, 189, 196, 196, 221, 221, 222, 243, 243, 260, 281, 287, 287, 291, 301, 310, 310, 363, 364, 364, 371, 373, 403, 403, 416, 432, 452, 459, 459, 501, 516, 696, 696, 699, 699, 710, 755, 755, 760, 769, 769, 780, 816, 839, 839]}}, "density_of_states": {"bin_width_cm-1": 50, "percent_of_modes": [1, 16, 14, 10, 8, 6, 5, 8, 6, 4, 1, 0, 0, 3, 4, 9, 3]}, "mean_frequency_cm-1": 327, "mean_frequency_by_element_cm-1": {"Ba": 97, "Mn": 201, "Ge": 292, "O": 421}, "debye_temperature_of_the_mean_frequency_K": 628, "widest_gap_cm-1": 179, "branch_groups": [{"branches": 34, "range_cm-1": [0, 229], "kinetic_energy_percent": {"Ba": 35, "O": 33, "Ge": 19, "Mn": 13}}, {"branches": 18, "range_cm-1": [240, 420], "kinetic_energy_percent": {"O": 78, "Ge": 14}}, {"branches": 4, "range_cm-1": [432, 461], "kinetic_energy_percent": {"O": 78, "Ge": 16}}, {"branches": 2, "range_cm-1": [480, 517], "kinetic_energy_percent": {"O": 81, "Ge": 17}}, {"branches": 12, "range_cm-1": [696, 815], "kinetic_energy_percent": {"O": 85, "Ge": 15}}, {"branches": 2, "range_cm-1": [839, 851], "kinetic_energy_percent": {"O": 96}}], "zero_point_energy_meV_per_atom": 60.8, "vibrational_free_energy_meV_per_atom": {"50 K": 60, "100 K": 58, "200 K": 44, "298 K": 23, "600 K": -79, "1000 K": -271}, "vibrational_entropy_J_per_K_mol_atoms": {"50 K": 2.6, "100 K": 8.0, "200 K": 17.3, "298 K": 24.5, "600 K": 39.6, "1000 K": 51.8}, "isochoric_heat_capacity_J_per_K_mol_atoms": {"50 K": 5.1, "100 K": 10.4, "200 K": 16.4, "298 K": 19.6, "600 K": 23.2, "1000 K": 24.3}, "isochoric_specific_heat_at_298_K_J_per_g_K": 0.401, "mean_on_site_force_constant_N_per_m": {"Ba": 94, "Mn": 175, "Ge": 584, "O": 221}, "rms_displacement_along_one_axis_at_298_K_Å": {"Ba": 0.096, "Mn": 0.093, "Ge": 0.08, "O": 0.109}, "rms_displacement_along_one_axis_at_0_K_Å": {"Ba": 0.039, "Mn": 0.046, "Ge": 0.038, "O": 0.063}, "rms_displacement_by_axis_at_298_K_Å": {"Ba": {"c": 0.094, "perpendicular to c": 0.098}, "Mn": {"c": 0.107, "perpendicular to c": 0.085}, "Ge": {"c": 0.077, "perpendicular to c": 0.082}, "O": {"c": 0.098, "perpendicular to c": 0.115}}}, "ground_state": {"method": "r²SCAN+U", "program": "dft", "energy_above_hull_meV_per_atom": 0, "magnetic_order": "antiferromagnetic"}, "notes_on_the_results": {"notes": ["The zone's boundary is listed only where a wave doubles the cell. The softest mode there has 51% of its kinetic energy on Ba, 21% on O and 21% on Ge. O moves furthest.", "The forces are those of its calculated antiferromagnetic order at 0 K."]}, "run_times": {"this_property": ["r²SCAN+U single point, 93 runs (spin-polarised): from 22 s (24 atoms, 64 k-points) to 2.3 min (48 atoms, 32 k-points) on 16 vCPUs, summing to 95 min.", "PBEsol+U single point (24 atoms, 24 k-points, spin-polarised): 22 s on 4 vCPUs (AMD EPYC).", "PBEsol+U single point (24 atoms, 90 k-points, spin-polarised): 16 s on 16 vCPUs (AMD EPYC).", "PBEsol+U relaxation (24 atoms, 24 k-points, spin-polarised, 6 steps): 17 s on 16 vCPUs (AMD EPYC).", "PBEsol+U single point with band energies, 2 runs (24 atoms, 90 k-points, spin-polarised): 19 s (bands at 6 k-points) and 25 s (bands at 27 k-points) on 16 vCPUs (AMD EPYC).", "PBEsol+U DFPT permittivity and Born charges with their ground state (24 atoms, 54 k-points, further k-points of its own for the field's response, spin-polarised): 73 s on 16 vCPUs (AMD EPYC).", "phonopy, phonon spectrum and thermal properties from given force constants (24 atoms): 4 s on 4 vCPUs (AMD EPYC).", "phonopy, phonon density of states from given force constants (24 atoms): 3 s on 4 vCPUs (AMD EPYC).", "phonopy, phonon dispersion from given force constants (24 atoms): 2 s on 4 vCPUs (AMD EPYC).", "Together these used 26 vCPU-hours."]}}